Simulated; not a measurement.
{"material": "amorphous SiO₂/largely crystalline HfO₂ with an oxide layer of Lu", "family": "dipole layers between amorphous silica and largely crystalline hafnia", "design": {"dopant": "Lu", "codopant": null, "share": 50}, "added_cations_1e14_per_cm2": {"Lu": 7.26}, "method": "Learned potentials made this structure. NEP89 quenched the two films, and PET-MAD relaxed them, and then, with every mass set to 25 u, melted the middle of the stack at 5000 K, held it at 3200 K for 4.5 ps, cooled it to 1400 K in 9 ps and then to 100 K, and relaxed it. r²SCAN at 500 eV (PAW, Γ point, dipole correction) then relaxed it for up to 12 steps, towards 0.12 eV/Å. Atoms tagged 0 stayed where the potentials put them, and those tagged 2 moved as one body. The undoped stacks' and crystalline oxides' values were calculated beforehand in the DFT code, with the same PAW files. A threshold shift is the vacuum step of a blank, which is the same stack with a layer of HfO₂, less this stack's.", "check_against_measurements": "This method missed its check: for six elements, differences between mean shifts were 0.32 V off, where 0.25 was allowed and predicting no change gives 0.44. That supports a large change's direction, and not its size. The other quantities are unchecked. No measured shift was compared for Lu.", "limits": "There is no silicon channel, gate metal or fixed charge, and the layer was put at the interface by hand. The potentials have no explicit long-range electrostatics. PET-MAD's energies favour large dipoles more than r²SCAN's do, so it probably exaggerates differences between layers. The slab's free faces can set its gap. The melt's height is fixed by an assumed volume for each oxide, which the added thickness mostly repeats.", "note": "This is one small glass. Its step scatters from glass to glass by 0.6 to 1.2 V, depending on the layer, so only the mean of many is a prediction. A state's shares are as the DFT code divides it among the atoms, and another division would give other shares.", "zero_of_the_shifts": "The blank only adds HfO₂ to HfO₂, which should shift nothing, yet its vacuum step lies 0.26 ± 0.05 V from that of the stack with no layer, for an unknown cause. So the zero of these shifts is unsure by about that much, and those from the blank were mostly more negative than the measured ones. This layer's mean shift is negative from the blank and positive from the stack with no layer, so the calculation doesn't show which way it moves a threshold.", "threshold_shift_of_all_cells_V": {"mean": -0.252, "standard_error": 0.076, "cells": 128, "mean_from_the_stack_with_no_layer": 0.013}, "r2SCAN": {"vacuum_step_hafnia_less_silica_eV": -2.059, "slab_gap_eV": 3.87, "highest_filled_state_shares": {"O": 0.88, "Si": 0.03, "Hf": 0.01, "Lu": 0.09}, "lowest_empty_state_shares": {"O": 0.4, "Si": 0.0, "Hf": 0.59, "Lu": 0.0}, "threshold_shift_V": 0.452, "largest_force_left_eV_per_angstrom": 0.093, "dopants": {"Lu": {"effective_coordination_number": 5.07, "oxygen_bond_angstrom": 2.188, "share_of_its_oxygens_on_Si": 0.45, "share_of_its_oxygens_on_Hf": 0.55}}, "Si_O_Si_bridges": 42, "oxygens_on_one_Si": 12, "O_O_bonds": 0}, "structure_from_the_learned_potentials": {"cell_angstrom": [10.5, 10.5, 29.0], "elements": "O O O Si O Si O Si O O O Si Si O Si O Si O O Si O O O Si Si O O O Si Si O Si O Si O Si O Si O Si O O Si O Si O O O O Si O O O O O O O O O O Si O Si O Si O O O O O Si O Hf Hf O Hf O O O O O O Hf O Hf Hf O Hf O Hf O O O O O Hf Hf Hf O O Hf O Hf O O O O Hf Hf O O O Hf O O O Hf O O Hf O O O Hf O O O O O O Hf O Hf O O O Hf O O Hf O O Hf O O Lu O Lu Lu Lu O Lu O O O O O O Lu O O Lu Lu O", "tags": "11101001101000111110100100000011100101010110010010110101001111001000111022211212212212111122111211121212112121212212112221222121211121221212122111111111111111111111", "positions_angstrom": [[2.582, 5.744, 10.019], [3.579, 1.026, 12.145], [4.611, 0.256, 9.857], [3.048, 6.274, 8.491], [6.344, 8.03, 12.588], [3.704, 4.766, 6.026], [3.866, 1.414, 7.537], [3.487, 10.402, 10.942], [4.467, 5.834, 17.869], [5.513, 8.206, 5.412], [3.805, 4.522, 12.094], [8.765, 9.824, 6.344], [5.03, 0.634, 8.353], [2.208, 0.648, 5.588], [3.176, 8.749, 13.293], [5.492, 7.47, 16.115], [5.646, 7.202, 9.057], [7.927, 9.693, 11.351], [8.474, 1.357, 9.874], [8.962, 6.721, 6.535], [4.682, 2.351, 17.396], [8.94, 5.704, 7.815], [10.147, 10.12, 5.5], [2.551, 4.509, 11.135], [7.987, 1.631, 8.331], [7.657, 6.452, 5.565], [0.04, 3.918, 8.972], [5.44, 9.821, 7.462], [5.764, 9.775, 5.855], [8.961, 4.293, 8.612], [3.989, 9.988, 14.148], [7.224, 8.27, 11.231], [0.733, 1.475, 8.916], [3.611, 1.467, 5.936], [2.461, 5.691, 5.423], [4.749, 3.043, 15.862], [8.666, 0.412, 7.534], [10.329, 3.745, 12.39], [1.766, 6.825, 7.67], [0.892, 10.381, 9.094], [6.324, 6.992, 7.609], [8.15, 4.508, 9.991], [3.592, 1.089, 13.788], [6.371, 1.542, 8.404], [6.106, 6.777, 6.003], [9.92, 0.511, 12.078], [8.414, 3.063, 7.682], [5.112, 5.533, 5.6], [2.112, 10.214, 10.142], [1.471, 6.856, 6.061], [6.328, 8.425, 9.872], [10.072, 9.761, 9.773], [4.819, 0.511, 5.26], [1.622, 8.977, 13.586], [8.879, 8.308, 6.94], [6.842, 5.027, 12.356], [3.632, 4.993, 7.647], [3.628, 3.132, 5.614], [3.941, 7.427, 13.826], [10.361, 2.732, 11.16], [9.1, 0.13, 10.774], [3.503, 4.062, 15.68], [1.202, 9.896, 6.006], [1.726, 8.403, 5.526], [8.048, 5.379, 11.38], [1.096, 9.805, 7.61], [4.09, 7.516, 8.69], [7.354, 10.024, 5.527], [9.386, 5.024, 12.251], [2.27, 3.179, 10.226], [0.756, 2.787, 9.816], [10.402, 6.494, 5.794], [4.223, 9.382, 23.306], [9.48, 9.377, 23.318], [5.37, 0.629, 23.74], [3.362, 9.376, 19.585], [9.631, 0.818, 15.772], [0.444, 2.377, 21.922], [1.887, 7.642, 19.972], [5.696, 5.881, 21.921], [5.366, 4.131, 23.736], [4.397, 7.547, 19.738], [4.219, 5.878, 23.306], [8.226, 2.377, 21.736], [8.777, 9.486, 16.215], [1.561, 0.629, 22.204], [7.099, 4.062, 20.035], [0.786, 7.84, 18.018], [1.891, 9.6, 18.221], [8.362, 5.969, 19.677], [0.447, 9.378, 21.923], [8.221, 5.88, 21.735], [1.904, 0.699, 20.163], [9.858, 2.265, 18.092], [1.883, 4.109, 20.065], [1.556, 7.627, 22.2], [5.948, 4.168, 18.186], [3.295, 2.369, 19.625], [9.634, 7.511, 19.448], [2.93, 0.633, 23.679], [0.628, 0.692, 18.623], [0.123, 7.623, 23.734], [3.16, 5.885, 19.563], [5.366, 7.629, 23.737], [7.33, 2.493, 17.91], [7.16, 0.627, 19.924], [8.184, 0.629, 23.697], [5.773, 7.596, 18.143], [4.22, 2.378, 23.308], [4.684, 9.316, 17.993], [2.969, 5.875, 21.717], [9.809, 7.578, 16.604], [1.557, 4.127, 22.201], [2.975, 9.39, 21.719], [4.413, 0.723, 19.638], [5.701, 9.382, 21.927], [8.439, 2.346, 19.623], [7.364, 9.131, 17.987], [2.926, 4.13, 23.675], [9.478, 2.374, 23.318], [0.441, 5.876, 21.918], [9.596, 4.368, 19.423], [8.181, 7.629, 23.692], [6.811, 4.129, 22.218], [0.123, 4.126, 23.736], [0.143, 3.979, 16.326], [2.973, 2.376, 21.718], [1.735, 5.806, 14.646], [2.927, 7.631, 23.669], [9.669, 0.637, 20.029], [8.525, 9.334, 19.633], [1.908, 2.327, 18.125], [9.475, 5.875, 23.317], [7.103, 7.666, 20.09], [8.18, 4.128, 23.692], [8.23, 9.386, 21.736], [0.699, 4.004, 18.273], [0.127, 0.626, 23.739], [1.637, 5.828, 18.112], [6.815, 0.63, 22.221], [6.958, 10.141, 15.67], [5.7, 2.379, 21.928], [6.81, 7.63, 22.218], [7.121, 5.863, 18.097], [9.896, 9.669, 18.013], [5.144, 6.083, 12.071], [5.603, 5.973, 10.065], [5.936, 0.533, 18.046], [1.595, 3.778, 14.686], [3.481, 6.351, 15.849], [1.346, 4.411, 12.329], [5.828, 8.788, 14.549], [9.549, 9.047, 14.451], [8.202, 6.983, 11.058], [4.425, 4.041, 19.593], [1.985, 7.8, 16.365], [10.151, 2.997, 13.828], [4.704, 1.95, 14.623], [0.531, 7.473, 14.841], [6.12, 3.896, 16.052], [2.12, 1.524, 14.269], [0.217, 0.31, 13.877], [8.938, 2.727, 16.131], [3.653, 8.978, 11.747]]}, "structure_after_r2SCAN": {"cell_angstrom": [10.5, 10.5, 29.0], "elements": "O O O Si O Si O Si O O O Si Si O Si O Si O O Si O O O Si Si O O O Si Si O Si O Si O Si O Si O Si O O Si O Si O O O O Si O O O O O O O O O O Si O Si O Si O O O O O Si O Hf Hf O Hf O O O O O O Hf O Hf Hf O Hf O Hf O O O O O Hf Hf Hf O O Hf O Hf O O O O Hf Hf O O O Hf O O O Hf O O Hf O O O Hf O O O O O O Hf O Hf O O O Hf O O Hf O O Hf O O Lu O Lu Lu Lu O Lu O O O O O O Lu O O Lu Lu O", "tags": "11101001101000111110100100000011100101010110010010110101001111001000111022211212212212111122111211121212112121212212112221222121211121221212122111111111111111111111", "positions_angstrom": [[2.63, 5.755, 10.021], [3.663, 0.977, 12.097], [4.652, 0.237, 9.84], [3.048, 6.274, 8.491], [6.486, 7.981, 12.499], [3.704, 4.766, 6.026], [3.866, 1.414, 7.537], [3.544, 10.352, 10.901], [5.061, 5.769, 17.654], [5.513, 8.206, 5.412], [3.91, 4.411, 12.037], [8.765, 9.824, 6.344], [5.03, 0.634, 8.353], [2.208, 0.648, 5.588], [3.46, 8.721, 13.224], [5.976, 7.396, 15.889], [5.647, 7.207, 9.046], [7.958, 9.698, 11.289], [8.504, 1.398, 9.871], [8.962, 6.721, 6.535], [5.163, 2.267, 17.222], [8.94, 5.704, 7.815], [10.147, 10.12, 5.5], [2.671, 4.472, 11.049], [7.987, 1.631, 8.331], [7.657, 6.452, 5.565], [0.04, 3.918, 8.972], [5.44, 9.821, 7.462], [5.764, 9.775, 5.855], [8.961, 4.293, 8.612], [4.266, 9.959, 14.066], [7.321, 8.249, 11.13], [0.812, 1.477, 8.855], [3.611, 1.467, 5.936], [2.461, 5.691, 5.423], [5.116, 2.993, 15.71], [8.666, 0.412, 7.534], [10.456, 3.729, 12.311], [1.766, 6.825, 7.67], [0.928, 10.389, 9.085], [6.324, 6.992, 7.609], [8.162, 4.478, 9.995], [3.825, 1.041, 13.723], [6.371, 1.542, 8.404], [6.106, 6.777, 6.003], [9.915, 0.534, 12.076], [8.414, 3.063, 7.682], [5.112, 5.533, 5.6], [2.13, 10.191, 10.165], [1.471, 6.856, 6.061], [6.393, 8.423, 9.807], [10.102, 9.796, 9.767], [4.819, 0.511, 5.26], [1.896, 8.937, 13.465], [8.879, 8.308, 6.94], [6.983, 5.053, 12.377], [3.632, 4.993, 7.647], [3.628, 3.132, 5.614], [4.232, 7.419, 13.759], [10.51, 2.676, 11.123], [9.123, 0.162, 10.753], [3.85, 3.996, 15.575], [1.202, 9.896, 6.006], [1.726, 8.403, 5.526], [8.154, 5.383, 11.353], [1.096, 9.805, 7.61], [4.09, 7.516, 8.69], [7.354, 10.024, 5.527], [9.517, 5.007, 12.18], [2.366, 3.178, 10.108], [0.838, 2.792, 9.74], [10.402, 6.494, 5.794], [4.916, 9.335, 23.04], [10.172, 9.33, 23.052], [6.062, 0.582, 23.474], [3.983, 9.34, 19.318], [10.065, 0.722, 15.586], [1.136, 2.33, 21.655], [2.516, 7.573, 19.711], [6.388, 5.834, 21.655], [6.058, 4.085, 23.469], [5.024, 7.506, 19.494], [4.912, 5.832, 23.039], [8.918, 2.33, 21.469], [9.216, 9.418, 16.051], [2.253, 0.582, 21.937], [7.761, 4.021, 19.776], [1.348, 7.811, 17.787], [2.475, 9.543, 17.991], [8.987, 5.924, 19.406], [1.139, 9.332, 21.657], [8.913, 5.834, 21.468], [2.56, 0.657, 19.893], [10.456, 2.217, 17.841], [2.533, 4.072, 19.787], [2.248, 7.581, 21.933], [6.534, 4.142, 17.932], [3.943, 2.297, 19.321], [10.261, 7.475, 19.239], [3.622, 0.587, 23.412], [1.236, 0.65, 18.376], [0.815, 7.576, 23.467], [3.78, 5.828, 19.314], [6.058, 7.582, 23.47], [7.902, 2.47, 17.632], [7.813, 0.579, 19.626], [8.876, 0.582, 23.43], [6.351, 7.529, 17.896], [4.913, 2.332, 23.042], [5.263, 9.257, 17.716], [3.661, 5.829, 21.45], [10.27, 7.501, 16.457], [2.249, 4.08, 21.934], [3.667, 9.343, 21.452], [5.059, 0.651, 19.388], [6.393, 9.335, 21.66], [9.051, 2.298, 19.346], [7.941, 9.028, 17.776], [3.618, 4.083, 23.408], [10.17, 2.328, 23.052], [1.133, 5.829, 21.652], [10.245, 4.358, 19.136], [8.873, 7.583, 23.425], [7.504, 4.083, 21.951], [0.815, 4.079, 23.469], [0.666, 3.983, 16.099], [3.666, 2.33, 21.451], [2.196, 5.781, 14.434], [3.619, 7.584, 23.402], [10.322, 0.595, 19.801], [9.152, 9.284, 19.391], [2.496, 2.273, 17.871], [10.167, 5.828, 23.051], [7.744, 7.609, 19.849], [8.872, 4.081, 23.425], [8.922, 9.34, 21.469], [1.329, 3.962, 17.994], [0.819, 0.579, 23.472], [2.298, 5.794, 17.795], [7.508, 0.583, 21.954], [7.353, 10.163, 15.601], [6.392, 2.332, 21.661], [7.503, 7.583, 21.952], [7.715, 5.816, 17.837], [10.472, 9.635, 17.762], [5.24, 6.029, 12.086], [5.639, 5.99, 10.072], [6.545, 0.469, 17.735], [2.008, 3.762, 14.399], [3.867, 6.297, 15.722], [1.463, 4.405, 12.224], [6.184, 8.828, 14.432], [9.822, 8.92, 14.255], [8.323, 6.973, 10.972], [5.077, 3.975, 19.371], [2.396, 7.809, 16.078], [10.376, 3.007, 13.765], [4.989, 1.912, 14.46], [0.862, 7.352, 14.639], [6.491, 3.846, 15.832], [2.372, 1.464, 14.257], [0.506, 0.197, 13.696], [9.475, 2.693, 15.879], [3.829, 8.928, 11.655]]}, "run_times": ["melt and quench of 2 cells with the learned potential PET-MAD, 64 runs (164 atoms): 2,737 to 4,659 s each on 4 vCPUs (AMD EPYC, Intel Xeon).", "r²SCAN relaxation, 128 runs (164 atoms): 130 to 1,307 s each on 16 vCPUs (AMD EPYC, Intel Xeon).", "HSE06 single point, 4 runs (164 atoms): 473 to 563 s each on 16 vCPUs (AMD EPYC)."]}